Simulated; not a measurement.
{"formula": "LaMgNiSn2", "space_group": "P4/nmm", "property": "surface energy and work function", "of": {"face": "(0 0 1)", "terminations": ["2 Mg, with Sn at 1.84 Å beneath it as cut", "Sn, with La at 1.24 Å beneath it as cut"]}, "method": {"name": "r²SCAN on a slab", "program": "dft", "known_error": "In our r²SCAN tests, work functions were 0.2 eV too low on average and up to 0.7 (37 faces of 16 crystals), and five elements' mean surface energies within 21% of measurement; compounds' are untested."}, "notes": ["The surface stress is rough: in our test on one face of a metal, it went from 0.8 to 1.9 N/m with the mesh and the thickness.", "The cut breaks 19.3 La–Mg (3.83 Å) and 19.3 Mg–Sn (2.93 Å) bonds per nm², for the two new faces together.", "The slab's two sides differ, so its energy and stress are their means, and any pair of numbers is in the order of the terminations.", "The slab is bare and stoichiometric. A learned potential (PET-OMat) chose its cut and starting positions, from which r²SCAN relaxed it, with its middle held. A reconstruction may have been missed, and no other thickness was tried.", "The values leave out spin–orbit coupling."], "structure": {"origin_choice": 2, "cell": {"a": 4.548, "c": 11.197}, "sites": [["La", "2c", 0.25, 0.25, 0.2751], ["Mg", "2a", 0.75, 0.25, 0], ["Ni", "2c", 0.25, 0.25, 0.6103], ["Sn", "2b", 0.75, 0.25, 0.5], ["Sn", "2c", 0.25, 0.25, 0.8355]], "relaxed_in": "r²SCAN", "starting_structure": "a guess, made by putting other elements into another crystal's structure, and relaxing or resizing it with learned potentials", "slab": {"atoms": 10, "thickness_A": 11.2, "surface_cell": {"a": 4.55, "b": 4.55, "gamma": 90.0}}}, "values": {"mean_surface_energy_J_per_m2": 1.13, "work_function_eV": [3.79, 4.5], "mean_tensile_surface_stress_averaged_over_directions_N_per_m": 1.0, "outer_atoms_move_out_from_slab_middle_A": [{"Mg": -0.06}, {"Sn": -0.1}]}, "ground_state": {"method": "r²SCAN", "program": "dft", "energy_above_hull_meV_per_atom": 0, "magnetic_order": "none"}, "notes_on_the_results": {"notes": ["Another cut of this face gives 1.24 J/m², as the mean of its two sides.", "Another cut of this face gives 1.3 J/m²."]}, "run_times": {"this_property": ["The learned potential PET-OMat, first guess at the structure, which DFT may not use (10 atoms): 8 s on 4 vCPUs (AMD EPYC).", "The learned potential PET-OMat, screening and relaxations of candidate slabs, 3 runs (at most 112 atoms): from 23 s (1 face) to 3.0 min (13 faces) on 16 vCPUs (AMD EPYC), summing to 3.9 min.", "r²SCAN relaxation in a fixed cell, 5 runs (cell with vacuum): from 8 s (10 atoms, 64 k-points, 5 steps) to 1.8 min (40 atoms, 18 k-points, 6 steps) on 16 vCPUs, summing to 3.5 min.", "r²SCAN single point, 8 runs: from 19 s (10 atoms, 864 k-points) to 87 s (40 atoms, 45 k-points, cell with vacuum) on 16 vCPUs, summing to 5.7 min.", "r²SCAN single point (10 atoms, 144 k-points, cell with vacuum): 62 s on 4 vCPUs (Intel Xeon).", "Together these used 3.6 vCPU-hours.", "These runs were for 5 cuts of its faces together."]}}